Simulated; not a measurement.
{"conductor": "Ru (hcp)", "boundary": "(10-12)[1-210] symmetric tilt boundary", "disorientation_deg": 85, "guest": "Cu", "series": ["The resistance that guests add to the (10-12)[1-210] symmetric tilt boundary of Ru (hcp)", "The resistance that Cu adds to conductors' grain boundaries"], "method": "Landauer transmission at zero bias between two semi-infinite perfect crystals, from plane-wave PAW DFT in our DFT code, in r²SCAN, PBEsol and LAK (the meta-GGA of Lebeda, Aschebrock and Kümmel), all on one structure. The junction's potential comes from a slab of 62 atoms, with about 15 Å or more of each crystal, k-points that span 38 Å or more, a Gaussian smearing of 0.1 eV and no search for lower electronic states. Each crystal's potential comes from a bulk run of its own. The plane waves fade out smoothly around 450 eV in r²SCAN, 360 eV in PBEsol and 570 eV in LAK. The conductance per area, G, is averaged over the electrons' energies at 300 K, with the atoms at rest, and is summed over 1,376 inequivalent k-points in r²SCAN, which the program refined. With G₁ and G₂ the perfect crystals' ballistic conductances, the specific resistance is 1/G − (1/G₁ + 1/G₂)/2, a formula that takes the arriving electrons' directions to be randomised. 1 fΩ m² is 10⁻¹⁵ Ω m². Those sizes and methods are of the cell with 5.84 guests per nm². The clean boundary has the same cutoffs, in its own repeat.", "structure_found_by": "The clean boundary is flat, ordered and at 0 K. 2,447 trials on interatomic potentials, ranked by the learned potential PET-MAD, proposed its forms. r²SCAN relaxed the best in a periodic bicrystal, whose boundaries are about 13 Å apart, and this is the lowest that ended soundly, or the simplest that ties with it. It was then set between two perfect crystals at r²SCAN's lattice, which were held at the offset of that bicrystal's grains, and r²SCAN relaxed the 19 Å between them again, in a slab with about 7 Å or more of each. At 1.46 guests per nm², a learned potential proposed the guest's sites, r²SCAN relaxed 6 of them, and the lowest sound one was taken. Each denser cell starts from that site in a smaller repeat, with no new search, so it needn't be the lowest form at its coverage, and whether it would form wasn't calculated. Every cell was relaxed as a bicrystal with guests at one of its two boundaries, whose grains could part and slide, and then between perfect crystals as the clean one was. The guests are an ordered array, and not a random one. The dilute guest had no moment over 0.1 μB, so no cell has spin.", "tests": "On 15 ordered grain boundaries in 11 conductors, 25 Å of each crystal in the slab changed the resistance by at most 0.5%. Relaxing a region about 10 Å thicker around each of those boundaries changed its resistance by at most 2%. As a second code, SIESTA with TBtrans repeated 200 of our smaller ordered boundaries in PBEsol, on the same structures and by the same formula. Of those, 95 had a guest, and 183 were drawn at random. It gave no result on 2 more. Our DFT code's whole resistance differed from SIESTA's by a median 1.3%, and by at most 20%. In seven null tests, in which the guest was the host's own atom in a shaken supercell, the resistance came within 1.5% of the clean boundary's, and our margin for a real change is twice that. Without the refined run, what the guests add in the main method moved by a median 0.2% of the clean boundary's resistance, and by at most 3%, in 51 cells of 19 cases. A null test at copper's coherent twin was then 3.6% off, so without that run the margin is 7% at a boundary that reflects under a tenth.", "lab_check": "We found no usable measurement of what a known amount of an impurity adds to a boundary's resistance. On elemental metals' clean boundaries this method missed its lab check, as in earlier studies, since real polycrystals resisted up to several times as much.", "the_dilute_site": {"about": "In r²SCAN, PBEsol and RPBE, on r²SCAN's structures, scaled to each method's lattice, at a fixed length and at 0 K. A negative energy favours the boundary over the guest's lowest site in the bulk. In 20 tests, twice the area moved such an energy by about 0.04 eV on average (3 to 6% of the mean size), and by 0.2 eV at most. The lab check above isn't of these energies.", "sort": "in place of Ru", "distance_from_the_boundary's_plane_A": 0.0}, "by_coverage": [{"guests_per_nm2": 1.46, "guests'_spacing_along_their_rows_and_between_those_A": [8.3, 8.2], "doubts": ["Some of these results are doubtful; see the notes after them."], "results": {"r²SCAN": {"specific_resistance_fOhm_m2": 0.535, "conductance_per_fOhm_m2": 0.9021, "perfect_crystal's_ballistic_conductance_per_fOhm_m2": 1.74, "percent_of_channels_reflected": 48.2, "program's_estimate_of_the_k_sum's_error_in_the_conductance_percent": 0.8}, "PBEsol": {"specific_resistance_fOhm_m2": 0.535, "conductance_per_fOhm_m2": 0.8989, "perfect_crystal's_ballistic_conductance_per_fOhm_m2": 1.73, "percent_of_channels_reflected": 48.1, "program's_estimate_of_the_k_sum's_error_in_the_conductance_percent": 0.8}, "LAK": {"specific_resistance_fOhm_m2": 0.539, "conductance_per_fOhm_m2": 0.9002, "perfect_crystal's_ballistic_conductance_per_fOhm_m2": 1.75, "percent_of_channels_reflected": 48.5, "program's_estimate_of_the_k_sum's_error_in_the_conductance_percent": 0.9}}, "clean_boundary's_specific_resistance_fOhm_m2": {"r²SCAN": 0.544, "PBEsol": 0.544, "LAK": 0.55}, "added_resistance_fOhm_m2": {"r²SCAN": -0.01, "PBEsol": -0.009, "LAK": -0.011}, "added_as_percent_of_the_clean": {"r²SCAN": -2, "PBEsol": -2, "LAK": -2}, "agreement": "The change is within our margin of 3% in every method.", "in_r²SCAN": {"guest's_neighbours_within_1.25_times_its_shortest_bonds_A": {"Ru": [2.52, 2.52, 2.52, 2.52, 2.59, 2.59, 2.59, 2.59, 2.64, 2.73, 2.73]}, "widening_over_the_clean_boundary_A": -0.04, "grains'_slide_from_the_start_A": 0.0, "largest_change_in_a_distance_under_3.5_A_from_the_start_A": 0.01, "guest's_Bader_charge_e": 0.03}, "notes_on_the_results": {"doubts": ["In r²SCAN and PBEsol and LAK this cell or the clean one lacks the second, refined self-consistent run, so their difference is less sure.", "In the transmission's longer slab r²SCAN leaves a force of 0.12 eV/Å on a relaxed atom."]}}, {"guests_per_nm2": 2.92, "guests'_spacing_along_their_rows_and_between_those_A": [5.4, 6.3], "doubts": ["Some of these results are doubtful; see the notes after them."], "results": {"r²SCAN": {"specific_resistance_fOhm_m2": 0.539, "conductance_per_fOhm_m2": 0.8975, "perfect_crystal's_ballistic_conductance_per_fOhm_m2": 1.74, "percent_of_channels_reflected": 48.4, "program's_estimate_of_the_k_sum's_error_in_the_conductance_percent": 0.9}, "PBEsol": {"specific_resistance_fOhm_m2": 0.541, "conductance_per_fOhm_m2": 0.8938, "perfect_crystal's_ballistic_conductance_per_fOhm_m2": 1.73, "percent_of_channels_reflected": 48.3, "program's_estimate_of_the_k_sum's_error_in_the_conductance_percent": 0.9}, "LAK": {"specific_resistance_fOhm_m2": 0.542, "conductance_per_fOhm_m2": 0.8969, "perfect_crystal's_ballistic_conductance_per_fOhm_m2": 1.75, "percent_of_channels_reflected": 48.6, "program's_estimate_of_the_k_sum's_error_in_the_conductance_percent": 0.9}}, "clean_boundary's_specific_resistance_fOhm_m2": {"r²SCAN": 0.544, "PBEsol": 0.544, "LAK": 0.55}, "added_resistance_fOhm_m2": {"r²SCAN": -0.005, "PBEsol": -0.003, "LAK": -0.008}, "added_as_percent_of_the_clean": {"r²SCAN": -1, "PBEsol": -1, "LAK": -1}, "agreement": "The change is within our margin of 3% in every method.", "in_r²SCAN": {"guest's_neighbours_within_1.25_times_its_shortest_bonds_A": {"Ru": [2.51, 2.51, 2.51, 2.51, 2.58, 2.58, 2.58, 2.58, 2.65, 2.7, 2.71]}, "widening_over_the_clean_boundary_A": -0.09, "grains'_slide_from_the_start_A": 0.0, "largest_change_in_a_distance_under_3.5_A_from_the_start_A": 0.09, "guest's_Bader_charge_e": 0.03}, "notes_on_the_results": {"doubts": ["In r²SCAN and PBEsol and LAK this cell or the clean one lacks the second, refined self-consistent run, so their difference is less sure.", "In the transmission's longer slab r²SCAN leaves a force of 0.12 eV/Å on a relaxed atom."]}}, {"guests_per_nm2": 5.84, "guests'_spacing_along_their_rows_and_between_those_A": [2.7, 6.3], "doubts": ["Some of these results are doubtful; see the notes after them."], "results": {"r²SCAN": {"specific_resistance_fOhm_m2": 0.579, "conductance_per_fOhm_m2": 0.867, "perfect_crystal's_ballistic_conductance_per_fOhm_m2": 1.74, "percent_of_channels_reflected": 50.2, "program's_estimate_of_the_k_sum's_error_in_the_conductance_percent": 0.7}, "PBEsol": {"specific_resistance_fOhm_m2": 0.578, "conductance_per_fOhm_m2": 0.8652, "perfect_crystal's_ballistic_conductance_per_fOhm_m2": 1.73, "percent_of_channels_reflected": 50.1, "program's_estimate_of_the_k_sum's_error_in_the_conductance_percent": 0.8}, "LAK": {"specific_resistance_fOhm_m2": 0.585, "conductance_per_fOhm_m2": 0.8641, "perfect_crystal's_ballistic_conductance_per_fOhm_m2": 1.75, "percent_of_channels_reflected": 50.6, "program's_estimate_of_the_k_sum's_error_in_the_conductance_percent": 0.7}}, "clean_boundary's_specific_resistance_fOhm_m2": {"r²SCAN": 0.544, "PBEsol": 0.544, "LAK": 0.55}, "added_resistance_fOhm_m2": {"r²SCAN": 0.035, "PBEsol": 0.034, "LAK": 0.035}, "added_as_percent_of_the_clean": {"r²SCAN": 6, "PBEsol": 6, "LAK": 6}, "agreement": "All 3 methods with a value have it raise the resistance, by 6%.", "in_r²SCAN": {"guest's_neighbours_within_1.25_times_its_shortest_bonds_A": {"Ru": [2.5, 2.5, 2.5, 2.5, 2.56, 2.56, 2.56, 2.56, 2.61], "Cu": [2.7, 2.7]}, "widening_over_the_clean_boundary_A": -0.19, "grains'_slide_from_the_start_A": 0.0, "largest_change_in_a_distance_under_3.5_A_from_the_start_A": 0.12, "guest's_Bader_charge_e": 0.03}, "notes_on_the_results": {"doubts": ["In r²SCAN and PBEsol and LAK this cell or the clean one lacks the second, refined self-consistent run, so their difference is less sure.", "In the transmission's longer slab r²SCAN leaves a force of 0.12 eV/Å on a relaxed atom."]}}], "the_boundary": {"about": "In r²SCAN, for the clean boundary in the periodic bicrystal. A bond joins atoms within 3.24 Å. An atom is disturbed if its neighbours lie, as a root mean square, over a tenth of the shortest bond from their places in either grain.", "lattice_constants_A": [2.704, 2.704, 4.262], "energy_J_m2": 0.97, "excess_volume_A3_per_A2": 0.09, "repeat's_area_A2": 17.1, "the_boundary's_plane_is": "a mirror", "disturbed_atoms_per_nm2": 11.7, "net_bonds_missing_per_nm2": 0.0, "shortest_distances_A": {"bicrystal": {"Ru–Ru": 2.53}, "bulk": {"Ru–Ru": 2.64}}}, "structure_at_5.84_guests_per_nm2": {"guest's_place_among_the_atoms_between_counted_from_0": 12, "repeat_in_the_plane_A": [[2.7041, 0.0, 0.0], [0.0, 6.3328, 0.0]], "lower_crystal": {"fills_the_heights_below_A": 3.199, "vectors_A": [[-2.7041, 0.0, 0.0], [0.0, -6.3328, 0.0], [1.352, 1.732, 1.5762]], "atoms_A": [["Ru", 0.0, 4.46, 6.089], ["Ru", 1.352, 3.603, 8.19]]}, "atoms_between_A": [["Ru", 0.0, 4.739, 3.465], ["Ru", 1.352, 2.738, 4.508], ["Ru", 1.352, 0.155, 5.026], ["Ru", 0.0, 4.464, 6.088], ["Ru", 0.0, 1.868, 6.622], ["Ru", 1.352, 6.192, 7.664], ["Ru", 1.352, 3.603, 8.168], ["Ru", 0.0, 1.603, 9.253], ["Ru", 0.0, 5.36, 9.792], ["Ru", 1.352, 3.384, 10.736], ["Ru", 1.352, 0.656, 11.301], ["Ru", 0.0, 5.02, 12.599], ["Cu", 0.0, 2.406, 12.6], ["Ru", 1.352, 0.656, 13.899], ["Ru", 1.352, 3.384, 14.464], ["Ru", 0.0, 5.361, 15.407], ["Ru", 0.0, 1.603, 15.947], ["Ru", 1.352, 3.603, 17.031], ["Ru", 1.352, 6.192, 17.535], ["Ru", 0.0, 1.868, 18.578], ["Ru", 0.0, 4.464, 19.112], ["Ru", 1.352, 0.156, 20.174], ["Ru", 1.352, 2.738, 20.692], ["Ru", 0.0, 4.739, 21.735]], "upper_crystal": {"fills_the_heights_above_A": 22.0, "vectors_A": [[2.7041, 0.0, 0.0], [0.0, 6.3328, 0.0], [-1.352, -1.732, 1.5762]], "atoms_A": [["Ru", 1.352, 3.603, 17.009], ["Ru", 0.0, 4.46, 19.111]]}}, "run_times": ["r²SCAN relaxation between two leads, in our DFT code, 2 runs (42 atoms): 48 to 116 s each on 16 vCPUs (AMD EPYC).", "r²SCAN relaxation of a bicrystal and its third vector, in our DFT code (128 atoms): 737 s on 32 vCPUs (Intel Xeon).", "r²SCAN relaxation of a bicrystal and its third vector, in our DFT code (128 atoms): 11 s on one H200.", "r²SCAN relaxation between two leads, in our DFT code (168 atoms): 27 s on one H100.", "r²SCAN transmission in our DFT code, 2 runs (124 to 248 atoms): 100 to 343 s each on one H100.", "PBEsol transmission in our DFT code, 2 runs (124 to 248 atoms): 113 to 306 s each on one H100.", "LAK transmission in our DFT code, 2 runs (124 to 248 atoms): 110 to 373 s each on one H100.", "r²SCAN transmission in our DFT code, 2 runs (62 atoms): 333 to 907 s each on 16 vCPUs (AMD EPYC).", "PBEsol transmission in our DFT code, 2 runs (62 atoms): 295 to 1,133 s each on 16 vCPUs (AMD EPYC).", "LAK transmission in our DFT code, 2 runs (62 atoms): 379 to 1,253 s each on 16 vCPUs (AMD EPYC).", "r²SCAN relaxation of a bicrystal and its third vector, in our DFT code, 4 runs (32 to 64 atoms): 30 to 116 s each on 16 vCPUs (AMD EPYC).", "r²SCAN relaxation between two leads, in our DFT code (84 atoms): 230 s on 32 vCPUs (Intel Xeon)."]}